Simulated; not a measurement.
{"film": "amorphous Ga–Zn oxide (Ga:Zn = 5:1)", "defect": "one added H", "method": "Plane-wave PAW DFT in VASP 6.6.1, with the potentials In_d, Ga_d_GW, Zn, O and H, at 450 eV, in a periodic amorphous cell of about 72 metal atoms, made self-consistent at the one k-point (¼, ¼, ¼). Each run begins with a rough one in PBEsol, which in a charged cell gives a BRMIX warning, as it starts from neutral atoms. Every run is a single point at a structure that r²SCAN relaxed in our DFT code, in a cell that a learned potential had quenched. A defect's structure is a minimum from a search about one site. It needn't be the lowest there, nor its charge the stable one. The cell has one defect for about 100 O, and a uniform background cancels any charge. Its O are matched to the perfect film's by the least movement, which also names any vacant site, and a distance from the defect is from the nearest of that site and its H. r²SCAN and LAK are meta-GGAs, and HSE06 is a screened hybrid. A shift is a core electron's binding energy, as XPS sees it, less its element's mean in the perfect cell. An initial-state shift has no hole, and is that of the depth of r²SCAN's 1s level, for the metals too. A shift with the hole comes from the cost in total energy of taking an electron from one atom's O 1s, In 3d, Ga 2p or Zn 2p shell and out of the cell, while the valence electrons relax, without spin, and the atoms and the other core electrons are held. That cost less the 1s level's depth is set against its mean over eight O, or two atoms of that metal, drawn at random from the perfect cell, and the difference is added to the initial-state shift. A defect's cell is aligned with the perfect one on the levels of the half of the atoms that lie furthest from the defect. The atoms described are any hydroxyl's O, the nearest metal to any H on metal and, where electrons are trapped, the nearby metal or pair of metals whose spheres gain most s electrons in r²SCAN. Beside an H, those must also match the metals that hold the electrons in our DFT code. If that leaves no O or no metal, the most changed one is added, which is that within 4 Å whose 1s level the defect moves most, up or down. In, Ga and Zn count as bonded to O within 2.65, 2.35 and 2.5 Å, and to H within 2.45, 2.2 and 2.25, and H to O within 1.3.", "film's_making": "The film is modelled by 8 cubic, periodic and stoichiometric cells of 174 atoms, with no surface and no hydrogen of their own. A learned potential cooled each from a melt, at 10 K/ps from 1,900 to 700 K, at no pressure. r²SCAN relaxed the cells to zero pressure, though a cube keeps a shear stress of about 1 GPa, and aged them: it put a vacancy (neutral, and +2) or a proton at each O, or a hydride beside each metal atom, relaxed, undid that and relaxed again, and kept any form that was over 0.04 eV lower with no O–O or metal–metal bond. A wider search can still find lower ones. A sputtered or ALD film isn't made so, and its structure may differ.", "known_errors": "An initial-state shift can have the wrong sign beside a defect: in our first 450 or so defects, r²SCAN's hole added 0.4 to 1.0 eV at a hydroxyl, and took 0.3 to 1.0 eV from a metal with trapped electrons, 0.2 ± 0.1 from a hydride's metal and 0.1 ± 0.2 from an O beside a vacancy. Beside a charged defect that was alone, with no free carriers, the shifts would be roughly 0.2 eV higher for each positive charge and lower for each negative one, which can be 100% of them, and that isn't added. The few drawn atoms leave the zero of the shifts with a hole unsure by about 0.04 eV, or 8% of a shift of 0.5 eV. In five defects' cells, a cutoff of 600 eV or four k-points moved r²SCAN's shifts by at most 0.01 eV, or 2% of their mean size. Between gases, such shifts were within about 5% of those of PySCF with all electrons, though each metal had only two or three gases. No larger cell was tried, and no second code has repeated a film.", "lab_check": "Against hydroxyls' measured O 1s shifts in eight crystalline hydroxides and oxyhydroxides, r²SCAN's were 14% (0.16 eV) off on average, mostly too small, which passes our bar of 25%. LAK's and HSE06's were 12% off. In amorphous InGaZnO₄, ZnGa₂O₄ and ZnAl₂O₄, seven separations of O 1s from a metal's line, less the same in that metal's own oxide, were 92% (0.23 eV) off in r²SCAN, which misses that bar, though the sources themselves scatter by 0.1 to 0.3 eV. The shifts of metal–metal bonds in GaSe and InSe had the right sign and were 33% too small, but are too few for a test. No shift at a vacancy or a hydride was checked.", "series": "XPS shifts: added H atoms in amorphous Ga–Zn oxide (Ga:Zn = 5:1)", "cell": {"name": "cell 3, site 162", "atoms_with_no_defect": "Ga60 Zn12 O102", "side_Å": 12.83, "film's_density_g/cm³": 5.2}, "charge": "−1", "hydrogen_is": "H on metal", "atoms_within_4_Å_of_the_defect_or_described_below,_by_their_numbers_in_this_cell,_xyz_in_Å": "H 174: 0.00 0.00 0.00; Ga 52: 0.23 0.04 1.54; O 126: 1.03 2.32 -0.83; O 148: 2.05 -0.91 -1.48; O 73: -1.27 1.49 1.87; Ga 57: 1.97 0.91 -1.67; O 122: 2.00 -0.92 1.71; O 89: -0.69 -1.33 2.45; O 113: 1.15 1.58 2.30; O 120: -0.04 -2.74 -1.43; Ga 23: 3.01 -0.94 0.13; Ga 2: 1.31 2.80 0.91; Zn 69: 0.80 -1.52 -2.90; O 162: 3.33 0.93 -0.20; O 91: 0.93 0.50 -3.32; Ga 49: -2.31 -1.98 1.95; O 112: -3.43 -0.58 1.35; O 128: -1.86 0.73 -3.20; Ga 34: -2.98 1.12 2.06; Ga 25: -1.74 -3.23 -1.05; O 149: -3.07 -2.03 -1.43; Ga 44: 1.50 -3.57 -0.89", "about_this_form": ["This form came from a search for H on metal, which usually isn't the lowest at this charge: in r²SCAN a hydroxyl beside a metal–metal bond is often lower.", "The film doesn't go back once this defect is undone, so its changes include a lasting rearrangement."], "atoms": [{"line": "O 1s of atom 91", "is": "the most changed O within 4 Å", "neighbours_(and_how_many_O_each_metal_has)": "Ga at 1.89 Å (5 O), Ga at 2.00 Å (5 O), Zn at 2.06 Å (5 O), Ga at 2.07 Å (5 O)", "from_the_defect_Å": 3.49, "in_the_perfect_film": "Ga at 1.86 Å (5 O), Zn at 1.91 Å (5 O), Ga at 1.94 Å (5 O)", "moved_from_there_Å": 0.85, "initial-state_shift_in_r²SCAN_eV": -0.67, "of_which_the_change_from_the_perfect_film_eV": -0.47, "shift_with_the_hole_eV": {"r²SCAN": -0.73, "LAK": -0.77, "HSE06": -0.75}}, {"line": "Ga 2p of atom 52", "is": "the nearest metal to an H on metal", "neighbours": "O at 1.88, 1.95, 2.03 and 2.11 Å; H at 1.55 Å; nearest metal Ga at 3.03 Å", "from_the_defect_Å": 1.55, "in_the_perfect_film": "O at 1.87, 1.92, 1.93, 2.01 and 2.09 Å; nearest metal Ga at 2.87 Å", "moved_from_there_Å": 0.18, "initial-state_shift_in_r²SCAN_eV": -0.5, "of_which_the_change_from_the_perfect_film_eV": -0.45, "shift_with_the_hole_eV": {"r²SCAN": -0.61, "LAK": -0.61, "HSE06": -0.66}}], "other_atoms_within_4_Å": {"columns": "the atom (and its neighbours), its distance from the defect in Å, its initial-state shift in r²SCAN, and the change in that from the perfect film, in eV", "rows": ["O 126 (Ga3) 2.67 0.40 0.18", "O 148 (Ga2Zn, was Ga3) 2.69 -0.75 -0.26", "O 73 (Ga3) 2.71 -0.80 -0.45", "Ga 57 (5 O) 2.73 -0.24 0.01", "O 122 (Ga2Zn) 2.79 -0.65 -0.01", "O 89 (Ga2Zn) 2.87 -0.23 -0.14", "O 113 (Ga3Zn) 3.02 -0.27 -0.11", "O 120 (Ga2Zn) 3.09 0.09 -0.21", "Ga 23 (5 O) 3.16 -0.60 -0.45", "Ga 2 (4 O) 3.22 0.15 -0.01", "Zn 69 (5 O) 3.37 -0.16 -0.43", "O 162 (Ga3) 3.46 -0.48 -0.18", "Ga 49 (4 O) 3.62 0.32 -0.07", "O 112 (Ga3) 3.74 0.69 -0.11", "O 128 (Ga2Zn) 3.78 -0.87 -0.45", "Ga 34 (4 O) 3.79 0.03 -0.24", "Ga 25 (4 O) 3.82 -0.05 -0.10", "O 149 (Ga2Zn) 3.95 0.09 -0.10", "Ga 44 (4 O) 3.97 -0.07 -0.13"]}, "initial-state_shifts_in_r²SCAN_of_the_cell's_102_O": {"mean_change_from_the_perfect_film_of_the_12_within_4_Å_eV": -0.19, "greatest_eV": {"here": 0.95, "at_the_same_sites_in_the_perfect_film": 0.97}, "number_over_+0.8_eV": {"here": 2, "at_the_same_sites_in_the_perfect_film": 2}}, "rough_addition_to_the_shifts_beside_the_defect_if_it_were_alone,_with_no_background_or_free_carriers,_as_a_point_charge_in_the_film's_calculated_static_permittivity_eV": -0.24, "mean_seconds_for_one_hole_on_16_vCPUs,_with_the_last_two_starting_from_r²SCAN's_orbitals": {"the start in PBEsol": 224, "r²SCAN": 330, "LAK": 300, "HSE06": 2778}, "run_times": ["r²SCAN ground state, with core levels and field gradients, in VASP, 2 runs (174 to 175 atoms): 633 to 649 s each on 16 vCPUs (Intel Xeon).", "single points with a core hole in r²SCAN, then LAK, then HSE06, in VASP, 2 runs (175 atoms): 3,396 to 3,874 s each on 16 vCPUs (AMD EPYC, Intel Xeon).", "LAK ground state, with core levels and field gradients, in VASP (175 atoms): 626 s on 16 vCPUs (AMD EPYC).", "HSE06 ground state, with core levels and field gradients, in VASP (175 atoms): 3,381 s on 16 vCPUs (AMD EPYC)."]}